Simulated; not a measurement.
{"formula": "LiHC2O2", "space_group": "P-1", "property": "lattice thermal conductivity", "of": {"temperature_K": 300}, "method": {"name": "the phonons' Boltzmann equation with three-phonon, four-phonon and isotope scattering, and wave-like tunnelling between branches, on forces from r²SCAN", "program": "The DFT code, phono3py 4.13 and FourPhonon 1.3, with our own scripts for the force constants", "known_error": "In our tests near 300 K, some in PBEsol, crystals that were too anharmonic for this method or had imaginary modes came out at 0.3 to 4 times the measured value."}, "notes": ["An element's sites are numbered in the order in which the structure lists them.", "Wavevectors q are in the reciprocal axes of the conventional cell.", "The remaining notes are on the crystal's structure and ground state.", "The gap in r²SCAN is typically 20 to 30% too narrow, by our tests."], "caution": "Some of these results are doubtful; see the notes after them.", "structure": {"cell": {"a": 3.329, "b": 4.932, "c": 7.445, "alpha": 77.04, "beta": 86.69, "gamma": 78.76}, "sites": [["Li", "2i", 0.0504, 0.3222, 0.3779], ["H", "2i", 0.3568, 0.3225, 0.9499], ["C", "2i", 0.3, 0.0619, 0.7527], ["C", "2i", 0.4175, 0.1058, 0.9323], ["O", "2i", 0.0968, 0.2726, 0.6457], ["O", "2i", 0.3971, 0.8182, 0.7165]], "relaxed_in": "r²SCAN", "starting_structure": "a measured one from the Crystallography Open Database"}, "values": {"conductivity_W_per_m_K": null}, "ground_state": {"method": "r²SCAN", "program": "dft", "energy_above_hull_meV_per_atom": 159, "magnetic_order": "none"}, "notes_on_the_results": {"notes": ["The conductivity isn't settled, since the calculation gives its phonons a mean width of 20.5% of their frequencies, counting none as over 100%, which is too wide for the method, whose limit is 8%. That width may be the method's error, since the crystal has stiff bonds, with phonons up to 3176 cm⁻¹, and where such bonds swing, as in a molecular ion, this method can overstate four-phonon scattering. Without four-phonon scattering, whose calculated rates are unsure once they are so high, the mean width would be 1.6%. The fitted force constants give no imaginary phonon.", "The solution itself came to 4.12 W/(m K), as a mean over directions. That and the figures below may be far off, and count as no values. In our tests, crystals that were too anharmonic mostly came out at 0.4 to 0.9 times their measured conductivities, but CuI at 4 times. The force constants were fitted to the forces in 142 randomly displaced supercells, with Born charges found by perturbation theory with r²SCAN.", "By direction, the solution came to 3.51 W/(m K) along a, 3.74 along b and 5.12 along c, and its principal values are 1.98, 4.03 and 6.35. The lowest lies 37° from a.", "The heat capacity is 2.19 MJ/(m³ K). In displacements as large as classical thermal motion's, the cubic forces are 14% of the harmonic ones. The strongest bonds set that figure, which says little of a loosely held atom. Over all the modes, most of which carry little heat, the phonons' widths are on average 20.5% of their frequencies, and would be 1.6% without four-phonon scattering. Four-phonon collisions make 40% of the scattering of those that carry the heat.", "Half of the heat is carried by phonons below 60 cm⁻¹, and nine tenths below 208, in a spectrum that reaches 3176 and whose widest gap runs from 1702 to 3167. Half is carried by free paths of over 23 nm, in modes that hold 0.73% of the heat capacity. Half is carried by phonons that are faster than 3.8 km/s, and half by those that live longer than 5.8 ps. These medians follow whichever modes still carry the heat, so more scattering can raise them. Those figures are of the mean over directions. In the worst one, half of the heat is carried by modes that hold 0.72% of the heat capacity, and the carriers' velocities have a median component that way of 2.0 km/s, and their lifetimes a median of 4.2 ps. In the best, those are 0.47%, 3.4 km/s and 5.4 ps.", "By frequency, in steps of 50 cm⁻¹ from zero, the shares of the heat are 44, 35, 10, 1, 3, 2 and 1%, with 5% above 350. By branch, counted from the lowest at each wavevector, the first 6 carry 34, 41, 13, 1, 0 and 0%, and the other 30 together 11%.", "These are the 8 modes with the largest shares of the heat on this mesh of 819 wavevectors, each with its number of equivalent wavevectors, its frequency, speed and lifetime, and their joint share: branch 2 at q = (1/13, 0, −1/7), ×2, 37 cm⁻¹, 7.5 km/s, 18 ps, 3.9%; branch 2 at q = (1/13, 0, 0), ×2, 31 cm⁻¹, 6.8 km/s, 16 ps, 3.7%; branch 1 at q = (1/13, 0, 0), ×2, 24 cm⁻¹, 4.3 km/s, 28 ps, 2.6%; branch 2 at q = (0, 0, 1/7), ×2, 22 cm⁻¹, 4.3 km/s, 34 ps, 2.5%; branch 2 at q = (0, 1/9, 1/7), ×2, 42 cm⁻¹, 5.0 km/s, 22 ps, 2.4%; branch 2 at q = (0, 1/9, 0), ×2, 33 cm⁻¹, 5.0 km/s, 18 ps, 2.2%; branch 2 at q = (1/13, 1/9, 0), ×2, 30 cm⁻¹, 4.2 km/s, 21 ps, 1.7%; branch 3 at q = (1/13, 1/9, 0), ×2, 49 cm⁻¹, 5.7 km/s, 10.0 ps, 1.5%. The modes nearest Γ also stand for the longer waves that the mesh misses, so their shares, and those of the lowest frequencies, depend on the mesh. The four-phonon rates are sampled at random, so the lifetime and share of a mode that is scattered mostly that way can be far off.", "It would be 140% higher without four-phonon scattering, 1% higher with one isotope of each element, and the same by relaxation times, which treat every collision as resisting the flow. The rise without four-phonon scattering is more than those collisions' share suggests, partly since it rests on modes with little other scattering, which are sampled coarsely. Tunnelling between modes gives 17% of it, or 0.70 W/(m K), which is left out of the shares of the heat above. Our own correction for the longest sound waves, which phono3py's mesh samples poorly, gives 14% of the conductivity. In grains of 100 nm, whose walls scatter every phonon, it is 3.17 W/(m K), or 77% as much. That includes 0.70 W/(m K) of tunnelling, which was calculated again with the walls' scattering added to the modes' widths. Of the heat in those grains, tunnelling aside, half is carried below 73 cm⁻¹ and nine tenths below 270, and the lowest three branches carry 83%. With tunnelling, the conductivity within such a grain is 2.74 W/(m K) along a, 2.96 along b and 3.81 along c. Tunnelling isn't calculated again for the mean values without four-phonon scattering and with one isotope of each element, but is held at 0.70 W/(m K).", "By the fitted force constants, the lowest optical mode at Γ is 110 cm⁻¹, moving the atoms mostly along a, with 54% of its kinetic energy on O (32% on O2 and 22% on O1), 29% on C (19% on C1 and 10% on C2) and 13% on Li; and the lowest mode of the waves that double the cell, at q = (0, 0, 1/2), is 53 cm⁻¹, moving the atoms mostly along a, with 67% of its kinetic energy on O (36% on O2 and 31% on O1), 18% on C (16% on C1) and 15% on Li. A mode can be low because its atoms are heavy, so these shares needn't show which atom is held most loosely.", "At 300 K its phonons are strongly damped. Heat then also shifts their frequencies, which is left out, and can change the value by a third or more. The widths and the four-phonon share may be too high, and the conductivity too low, since the crystal has stiff bonds, with phonons up to 3176 cm⁻¹, and where such bonds swing, as in a molecular ion, this method can overstate four-phonon scattering. Hydrogen's zero-point motion is large, and its effect on the force constants is left out. In our test, r²SCAN gave LiH 1.5 times its measured conductivity, and NaH 3 times a pressed pellet's.", "A separate calculation of its harmonic spectrum, by frozen waves, found no imaginary mode at its own wavevectors."]}, "run_times": {"this_property": ["Drawing of randomly displaced supercells: 2 s on 4 vCPUs (AMD EPYC).", "r²SCAN single point, 56 runs: from 4 s (60 atoms, 8 k-points) to 9 s (60 atoms, 12 k-points) on 16 vCPUs (AMD EPYC), summing to 5.7 min.", "r²SCAN single point, 90 runs: from 6 s (36 atoms, 2×2×2 k-mesh) to 13 s (60 atoms, 4 k-points) on 4 vCPUs (AMD EPYC), summing to 14 min.", "r²SCAN DFPT permittivity and Born charges with their ground state (12 atoms, 100 k-points, further k-points of its own for the field's response): 8 s on 16 vCPUs (AMD EPYC).", "phono3py and FourPhonon, phonon Boltzmann transport with three-phonon scattering and randomly sampled four-phonon processes, after a fit of force constants to given forces (12 atoms, 819 three-phonon q-points): 13 min on 16 vCPUs (AMD EPYC).", "Together these used 5.9 vCPU-hours."]}}